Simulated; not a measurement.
{"formula": "Sc4Mg3Cu", "space_group": "P4/mmm", "property": "electric field gradients and quadrupole couplings", "method": {"name": "r²SCAN", "program": "dft", "known_error": "In our tests on 74 crystals, 83 quadrupole couplings of various elements lay typically 10% from the measured ones, and within 25% four times in five, though small ones can be far off."}, "notes": ["The gradients are for atoms at rest. Vzz is the tensor's principal value of largest size. A coupling is the size of eQVzz/h, for the isotope's tabulated quadrupole moment Q (Stone, IAEA, INDC(NDS)-0833, 2021). A site's number counts its element's sites in the structure's order."], "values": {"sites": {"Sc1": {"Vzz_1e21_V_per_m2": -0.22, "asymmetry": 0.0, "isotope": "45Sc", "quadrupole_coupling_size_MHz": 1.15, "highest_NQR_line_MHz": 0.246}, "Sc2": {"Vzz_1e21_V_per_m2": 0.73, "asymmetry": 0.0, "isotope": "45Sc", "quadrupole_coupling_size_MHz": 3.88, "highest_NQR_line_MHz": 0.832}, "Mg1": {"Vzz_1e21_V_per_m2": -0.77, "asymmetry": 0.0, "isotope": "25Mg", "quadrupole_coupling_size_MHz": 3.69, "highest_NQR_line_MHz": 1.11}, "Mg2": {"Vzz_1e21_V_per_m2": -0.61, "asymmetry": 0.0, "isotope": "25Mg", "quadrupole_coupling_size_MHz": 2.93, "highest_NQR_line_MHz": 0.88}, "Cu": {"Vzz_1e21_V_per_m2": 0.51, "asymmetry": 0.0, "Vzz_axis": "along c", "isotope": "63Cu", "quadrupole_coupling_size_MHz": 2.7, "highest_NQR_line_MHz": 1.35}}}, "structure": {"cell": {"a": 3.255, "c": 16.517}, "sites": [["Sc", "2g", 0, 0, 0.1351], ["Sc", "2g", 0, 0, 0.4056], ["Mg", "1c", 0.5, 0.5, 0], ["Mg", "2h", 0.5, 0.5, 0.2682], ["Cu", "1d", 0.5, 0.5, 0.5]], "relaxed_in": "r²SCAN", "starting_structure": "a calculated one from the Alexandria database"}, "ground_state": {"method": "r²SCAN", "program": "dft", "energy_above_hull_meV_per_atom": 19, "magnetic_order": "none"}, "notes_on_the_results": {"notes": ["By Löwdin's projections, Cu's d orbitals hold 9.68 electrons, and dxy + dx²−y² − (dxz + dyz)/2 − dz² is 0.00, with z along the axis of Vzz. These counts move charge from anions to cations, so they compare only between sites with like neighbours, and to about 0.03 electron. A positive imbalance makes Vzz more positive, but uneven p orbitals, which aren't counted, often outweigh it.", "At Sc1, Sc2, Mg1 and Mg2, a coarser mesh of k-points may change the gradient by up to a quarter, or by 0.04 × 10²¹ V/m² where it is small."]}, "run_times": {"this_property": ["r²SCAN single point with electric field gradients (8 atoms, 2,352 k-points): 15 s on 16 vCPUs (AMD EPYC).", "r²SCAN single point with electric field gradients (8 atoms, 1,176 k-points): 30 s on 4 vCPUs (AMD EPYC).", "r²SCAN single point (8 atoms, 484 k-points): 15 s on 4 vCPUs (AMD EPYC).", "Together these used 7.0 vCPU-minutes."]}}